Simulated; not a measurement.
{"formula": "Ba6SrCa", "space_group": "Amm2", "property": "electric field gradients and quadrupole couplings", "method": {"name": "r²SCAN", "program": "dft", "known_error": "In our tests on 74 crystals, none a known magnet or with a U, 83 quadrupole couplings lay typically 10% from the measured ones, but small ones can be far off, and in four salts with nearly degenerate d orbitals Fe's Mössbauer splittings were mostly 1.6 to 3 times too large."}, "notes": ["The gradients are those of the magnetic state, whose order, uneven filling of the orbitals or slight distortion can give a site a gradient or an asymmetry that the structure's symmetry forbids."], "caution": "Some of these results are doubtful; see the notes after them.", "structure": {"cell": {"a": 6.857, "b": 14.382, "c": 10.085}, "sites": [["Ba", "2a", 0, 0, 0], ["Ba", "2b", 0.5, 0, 0.2543], ["Ba", "4d", 0, 0.2543, 0.2547], ["Ba", "4e", 0.5, 0.2465, 0.5056], ["Sr", "2a", 0, 0, 0.5106], ["Ca", "2b", 0.5, 0, 0.7537]], "relaxed_in": "r²SCAN", "starting_structure": "a calculated one from the Alexandria database"}, "values": {"sites": null}, "ground_state": {"method": "r²SCAN", "program": "dft", "energy_above_hull_meV_per_atom": 9, "magnetic_order": "antiferromagnetic"}, "notes_on_the_results": {"notes": ["The gradients are for atoms at rest. Vzz is the tensor's principal value of largest size, in 10²¹ V/m², and η its asymmetry. C_Q is the size of eQVzz/h, for ¹³⁷Ba, which has spin 3/2 and Q = +236 mb (Stone, IAEA, INDC(NDS)-0833, 2021). A site's number counts its element's sites in the structure's order. None is given as a value, since a gradient at Ba didn't settle.", "The gradient at Ba1 didn't settle, since its Vzz of about +2.56 changes by 2.17 on a coarser mesh of k-points.", "The gradient at Ba2 didn't settle, since its Vzz of about +3.18 changes by 2.31 on a coarser mesh of k-points.", "The gradient at Ba3 didn't settle, since its Vzz of about −4.14 changes by 2.71 on a coarser mesh of k-points.", "The gradient at Ba4 didn't settle, since its Vzz of about −5.10 changes by 2.96 on a coarser mesh of k-points.", "Vzz at other sites: Sr +1.14, Ca +0.63. Vzz at Sr and Ca is unsure, since it changes much with the k-points.", "At another element's site that isn't called unsure, a coarser mesh of k-points may change the gradient by up to a quarter, or by 0.04 × 10²¹ V/m² where it is small.", "The remaining notes are on the crystal's structure and ground state.", "Only some starts reach its moments, and DFT often gives such a metal moments that the real one lacks, so this one's may not be real."]}, "run_times": {"this_property": ["r²SCAN single point with electric field gradients (8 atoms, 768 k-points, spin-polarised): 20 min on 32 vCPUs (AMD EPYC).", "r²SCAN single point with electric field gradients (8 atoms, 420 k-points, spin-polarised): 20 min on 16 vCPUs (AMD EPYC).", "Together these used 16 vCPU-hours."]}}